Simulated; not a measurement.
{"formula": "LaCoIr2Al4", "space_group": "R-3m", "property": "electric field gradients and quadrupole couplings", "method": {"name": "r²SCAN", "program": "dft", "known_error": "In our tests on 74 crystals, none a known magnet or with a U, 83 quadrupole couplings lay typically 10% from the measured ones, but small ones can be far off, and in four salts with nearly degenerate d orbitals Fe's Mössbauer splittings were mostly 1.6 to 3 times too large."}, "notes": ["Spin–orbit coupling is left out, which can move the gradients at and beside Ir. In our tests it moved some heavy elements' by next to nothing, and Bi's in Bi₂Se₃ by over half.", "The gradients are those of the magnetic state, whose order, uneven filling of the orbitals or slight distortion can give a site a gradient or an asymmetry that the structure's symmetry forbids.", "The remaining notes are on the crystal's structure and ground state.", "r²SCAN puts the magnetic metals Cr, Fe and Co too low in energy beside many of their compounds, so one that has been made can seem unstable, most of all where that element is among its competing phases."], "caution": "Some of these results are doubtful; see the notes after them.", "values": {"sites": null}, "structure": {"cell": {"a": 4.171, "c": 26.935}, "sites": [["La", "3a", 0, 0, 0], ["Co", "3b", 0, 0, 0.5], ["Ir", "6c", 0, 0, 0.2299], ["Al", "6c", 0, 0, 0.1354], ["Al", "6c", 0, 0, 0.4114]], "relaxed_in": "r²SCAN", "starting_structure": "a calculated one from the Alexandria database"}, "ground_state": {"method": "r²SCAN", "program": "dft", "energy_above_hull_meV_per_atom": 53, "magnetic_order": "antiferromagnetic"}, "notes_on_the_results": {"notes": ["The gradients are for atoms at rest. Vzz is the tensor's principal value of largest size, in 10²¹ V/m², and η its asymmetry. C_Q is the size of eQVzz/h, for ¹⁹¹Ir, which has spin 3/2 and Q = +816 mb (Stone, IAEA, INDC(NDS)-0833, 2021). A site's number counts its element's sites in the structure's order. None is given as a value, since a gradient at Ir didn't settle.", "The gradient at Ir didn't settle, since its Vzz of about −0.91 changes by 0.25 on a coarser mesh of k-points.", "Vzz at other sites: La −2.51, Co −0.89, Al1 +0.81, Al2 +0.51.", "At another element's site that isn't called unsure, a coarser mesh of k-points may change the gradient by up to a quarter, or by 0.04 × 10²¹ V/m² where it is small.", "The remaining notes are on the crystal's structure and ground state.", "DFT often gives a metal weak moments that the real one lacks, so this one's may not be real."]}, "run_times": {"this_property": ["r²SCAN single point with electric field gradients, 2 runs (16 atoms, spin-polarised, 800 eV cutoff): 71 s (361 k-points) and 1.8 min (675 k-points) on 16 vCPUs (AMD EPYC)."]}}